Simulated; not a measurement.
{"property": "adsorption energy", "adsorbate": "AlMe2(OiPr)", "adsorbate_name": "isopropoxodimethylaluminium", "adsorbate_formula": "C5H13AlO", "surface": "amorphous SiO₂ with 4.1 OH per nm²", "series": ["Adsorption of compounds of Al on amorphous SiO₂ with 4.1 OH per nm², changing the ligands", "Adsorption of AlMe2(OiPr) on hydroxylated amorphous oxides, changing the oxide", "Adsorption of AlMe2(OiPr) on hydroxylated SiO₂, changing its form and face", "Adsorption of AlMe2(OiPr) on the metals, nitrides and oxides that meet in selective deposition, changing the surface", "Adsorption of AlMe2(OiPr) on amorphous SiO₂, changing how the surface is ended"], "definition": "The energy of the slab with one adsorbate, less those of the relaxed clean slab and the free adsorbate, so that a negative one means binding. It has no zero-point, thermal or spin–orbit term.", "method": "Plane-wave PAW DFT, with a dipole correction and Gaussian smearing of 0.01 eV, extrapolated to none. r²SCAN+rVV10 relaxed the slabs at a cutoff of 570 eV with the Γ point. rev-vdW-DF2, RPBE-D3, HSE06-D3 and ωB97M-V are self-consistent single points on those structures, at 510 eV (570 for ωB97M-V). D3 is the dftd3 library's, with zero damping for RPBE and Becke–Johnson damping for HSE06. The free adsorbate is in a box, at Γ, relaxed from a conformer that the learned potential OrbMol chose. The DFT code's cutoffs are the middle of a smooth edge, and its single points have its search for lower electronic states. The slab's runs have no spin, and that with the adsorbate was tested for a magnetic state.", "slab": "The slab was cut from a glass that the learned potential PET-MAD-S 1.6 quenched from the melt, and that r²SCAN+rVV10 relaxed to zero stress. Its lower part is held, and the cut bonds there are capped with H or OH. That potential chose which silanols to condense, and annealed the top, and r²SCAN+rVV10 then chose among several forms. Its cell has 60 O, 29 Si and 12 H, and one adsorbate on one side, which is 0.69 per nm².", "search": "The learned potential PET-MAD with D3 and another learned potential proposed poses from 240 starts and 48 further moves. DFT took a few steps in 13 trials, and went on to relax 7. The search was for the whole molecule, and didn't look for its reactions, whose products may lie much lower. Starts were put in contact, so a barrier may lie between the gas and a structure here.", "known_errors": "Against 14 measured energies of small molecules on hydroxylated silica, r²SCAN+rVV10 failed our check. It missed them by 0.51 eV on average (95% of their mean), mostly binding too strongly, and changes between like cases by 0.30 eV (326%). The other methods' errors in the energies were 83% in rev-vdW-DF2, 78% in RPBE-D3, 101% in HSE06-D3 and 93% in ωB97M-V. All but one of those cases set a powder against the best site of a small patch of glass, which has deep hollows and strained Si. They leave out additions across a Si–O bond, by a rule made after the first results. On quartz, the one crystal, r²SCAN+rVV10's error was 5%. None of those adsorbates had Al. In 76 adsorptions of molecules on silicon and, less often, its oxide and nitride, mostly weak ones, the mean differences from our values corrected to CCSD(T) were 8% (0.05 eV) for r²SCAN+rVV10, 10% for rev-vdW-DF2, 12% for ωB97M-V, 15% for RPBE-D3 and 17% for HSE06-D3. In 70 random cases, two searches that were at least as thorough as this one differed by over 0.05 eV in five (by up to 1.2 eV, or about 50%), and in a sixth only one of them found a minimum with the molecule whole. So a lower structure is missed in a few per cent or more. In 25 cases, 1.3 to 2 times the area moved the energy by 0.02 eV on average (1%), and 0.19 at most. In 27 cases on nine crystalline faces, a slab half as thick again moved it by 0.01 eV on average (1%) and 0.08 at most, but on rutile TiO₂(110) the thickness moved it by up to 0.3 eV (12%). ", "notes": ["This is one patch of 1.5 nm² of one glass, whose sites differ from each other and from other patches'. It has strained small rings, and hollows about 5 Å deep.", "The energies count from a single molecule, but its vapour can be largely dimers or larger clusters, from which it would bind less strongly.", "The energies here count from a higher, metastable form."], "adsorption_energy_eV": {"r²SCAN+rVV10": -1.89, "rev-vdW-DF2": -1.65, "RPBE-D3": -1.48, "HSE06-D3": -1.88, "ωB97M-V": -1.93}, "agreement": "The 5 functionals agree on the sign. They span 0.45 eV, or 24% of r²SCAN+rVV10's value.", "lower_product_from_another_start": {"about": "So in r²SCAN+rVV10 the whole adsorbate is at best metastable. The barrier to this wasn't calculated and may be high, and other products may lie lower.", "binding": "It is split into C4H10AlO (bonded to the surface's O) and CH3 (bonded to the surface's Si). Within the adsorbate 1 Al–C bond opened. Within the slab 1 Si–O bond opened.", "energy_from_the_same_zero_eV": {"r²SCAN+rVV10": -2.31, "rev-vdW-DF2": -2.12, "RPBE-D3": -2.07, "HSE06-D3": -2.35, "ωB97M-V": -2.26}}, "log10_of_the_desorption_rate_per_s": {"about": "Only an estimate, which takes the binding energy for the barrier. Its prefactor of 1e16 per second is assumed, and could be off by two or three powers of ten. Each 0.1 eV of error in the energy is about another, and r²SCAN+rVV10 mostly binds too strongly, so the true rate is probably higher, and may lie outside the range. A reaction may come first.", "150 °C": {"r²SCAN+rVV10": -7, "range_over_the_functionals": [-7, -2]}, "300 °C": {"r²SCAN+rVV10": -1, "range_over_the_functionals": [-1, 3]}}, "in_r²SCAN+rVV10": {"geometry": {"about": "A bond here is a distance within 0.4 Å of the sum of two covalent radii, or 0.3 Å with H.", "binding": "Its Al is bonded to 1 O of the surface; its O is bonded to 1 Si of the surface.", "bonds_to_the_surface": {"adsorbate Al (which had bonds to 2 C and 1 O) to surface O (which had bonds to 2 Si)": {"ang": [1.82], "bond_index_ICOBI": [0.47]}, "adsorbate O (which had bonds to 1 C and 1 Al) to surface Si (which had bonds to 4 O)": {"ang": [1.73], "bond_index_ICOBI": [0.61]}}, "height_of_its_lowest_O_over_the_outermost_O_ang": 0.37, "its_most_changed_bonds_free_and_adsorbed_ang": {"Al–O": [[1.698, 1.887]], "C–O": [[1.416, 1.477]]}, "largest_move_in_the_slab_but_for_H_ang": {"O": 1.8}, "shortest_distance_to_its_periodic_images_ang": 5.43}, "parts_of_the_energy_eV": {"straining_the_slab": 2.9, "straining_the_adsorbate": 1.19, "between_its_periodic_images_without_the_slab": -0.01, "joining_the_two_in_those_shapes": -5.97}, "rVV10's_term_within_the_whole_eV": -0.45, "bader_charges_e": {"net_on_the_adsorbate's_atoms": 0.05, "at_its_closest_bonds_before_and_after": {"adsorbate Al (which had bonds to 2 C and 1 O)": [2.4, 2.45], "surface O (which had bonds to 2 Si)": [-1.67, -1.69], "adsorbate O (which had bonds to 1 C and 1 Al)": [-1.43, -1.47], "surface Si (which had bonds to 4 O)": [3.35, 3.35]}}, "dipole_of_the_free_adsorbate_debye": 0.88, "shift_of_the_vacuum_level_on_adsorption_eV": -0.7, "other_relaxed_structures": [{"binding": "Its Al is bonded to 1 O of the surface. It accepts 1 hydrogen bond.", "closest_bonds": ["adsorbate Al (which had bonds to 2 C and 1 O) to surface O (which had bonds to 1 H and 1 Si), 1.99 Å"], "energy_from_the_same_zero_eV": -1.81}], "structure": {"about": "In Å, from the slab's nearest atom, with z along the outward normal.", "cell_ang": [[12.048, 0.0, 0.0], [-0.184, 12.041, 0.0], [0.0, 0.0, 35.0]], "adsorbate": ["Al -1.84 -0.43 2.17", "C -2.98 1.15 2.37", "H -2.95 1.76 1.47", "H -2.66 1.78 3.20", "H -4.02 0.88 2.55", "C -1.78 -1.84 3.52", "H -2.62 -2.53 3.40", "H -1.85 -1.44 4.54", "H -0.87 -2.44 3.46", "C 0.57 2.47 2.43", "C 0.64 0.98 2.70", "C 2.04 0.42 2.85", "O -0.12 0.20 1.71", "H 0.87 3.00 3.34", "H -0.44 2.78 2.18", "H 1.25 2.77 1.63", "H 0.08 0.77 3.62", "H 2.52 0.89 3.70", "H 2.00 -0.66 3.04", "H 2.64 0.61 1.97"], "nearest_atoms_of_the_slab": ["Si 0.00 0.00 0.00", "O -1.56 -1.10 0.50", "O 1.32 1.01 -0.09", "H -4.94 2.14 -0.09", "O -2.68 2.95 -0.81", "O -1.87 4.65 1.03", "O 3.63 2.23 0.16", "H -5.30 -0.04 0.23", "O -1.01 0.90 -0.94", "O -4.58 -0.67 0.18", "Si 2.43 1.82 -0.87", "O 0.67 -1.39 -0.66", "H -0.06 -3.64 0.75", "O -1.01 -3.76 0.67", "Si -1.85 -2.59 -0.10", "H -1.62 5.55 1.23", "O -5.84 1.92 0.17", "Si -2.85 4.47 -0.24", "O 1.93 3.24 -1.50", "O -3.38 -2.99 0.16", "Si -1.60 2.15 -1.76", "O -4.40 4.72 0.18"]}}, "orbital_levels_from_the_vacuum_eV": {"about": "A thin slab's edges differ from a thick crystal's, and may be those of either face. An empty level within 1.2 eV of the vacuum is left out.", "r²SCAN+rVV10": {"clean_slab_over_the_whole_zone": {"highest_filled": -8.15, "lowest_empty": -1.94}, "free_adsorbate": {"highest_filled": -6.43}, "with_the_adsorbate_on_the_mesh": {"highest_filled": -6.08, "lowest_empty": -1.25, "shares_of_those_on_the_adsorbate": [0.97, 0.07]}}, "HSE06": {"clean_slab_over_the_whole_zone": {"highest_filled": -9.09, "lowest_empty": -1.75}, "free_adsorbate": {"highest_filled": -7.13}, "with_the_adsorbate_on_the_mesh": {"highest_filled": -6.7, "shares_of_those_on_the_adsorbate": [0.97]}}}, "runs_below": "They are those on the slab with its adsorbate, and any that ran out of memory. The references' had like inputs, and are left out with their warnings. The first steps were stopped after six on purpose, which the DFT code can call a failure.", "run_times": ["run in the DFT code that needed more memory, 4 runs: 39 to 134 s each on 8 vCPUs (AMD EPYC).", "relaxations with a learned potential, and not DFT (121 atoms): 53 s on one shared H100.", "search for poses with the learned potential PET-MAD-S 1.6.0 and D3 (121 atoms): 2,461 s on 16 vCPUs (AMD EPYC).", "r²SCAN+rVV10 first steps from several poses in the DFT code, 4 runs (121 atoms): 215 to 413 s each on 8 vCPUs (AMD EPYC).", "r²SCAN+rVV10 relaxation, 6 runs (121 atoms): 127 to 584 s each on 8 vCPUs (AMD EPYC).", "r²SCAN+rVV10 single point, 3 runs (121 atoms): 71 to 138 s each on 16 vCPUs (AMD EPYC).", "rev-vdW-DF2 and RPBE single points, 2 runs (121 atoms): 51 to 54 s each on 8 vCPUs (AMD EPYC).", "HSE06 single point, 2 runs (121 atoms): 12 to 18 s each on one H200.", "ωB97M-V single point, 2 runs (121 atoms): 19 to 21 s each on one H200."]}